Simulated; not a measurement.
{"film": "amorphous In–Ga–Zn oxide (In:Ga:Zn = 2:3:1)", "defect": "one H in an oxygen vacancy", "method": "Plane-wave PAW DFT in VASP 6.6.1, with the potentials In_d, Ga_d_GW, Zn, O and H, at 450 eV, in a periodic amorphous cell of about 72 metal atoms, made self-consistent at the one k-point (¼, ¼, ¼). Each run begins with a rough one in PBEsol, which in a charged cell gives a BRMIX warning, as it starts from neutral atoms. Every run is a single point at a structure that r²SCAN relaxed in our DFT code, in a cell that a learned potential had quenched. A defect's structure is a minimum from a search about one site. It needn't be the lowest there, nor its charge the stable one. The cell has one defect for about 100 O, and a uniform background cancels any charge. Its O are matched to the perfect film's by the least movement, which also names any vacant site, and a distance from the defect is from the nearest of that site and its H. r²SCAN and LAK are meta-GGAs, and HSE06 is a screened hybrid. A shift is a core electron's binding energy, as XPS sees it, less its element's mean in the perfect cell. An initial-state shift has no hole, and is that of the depth of r²SCAN's 1s level, for the metals too. A shift with the hole comes from the cost in total energy of taking an electron from one atom's O 1s, In 3d, Ga 2p or Zn 2p shell and out of the cell, while the valence electrons relax, without spin, and the atoms and the other core electrons are held. That cost less the 1s level's depth is set against its mean over eight O, or two atoms of that metal, drawn at random from the perfect cell, and the difference is added to the initial-state shift. A defect's cell is aligned with the perfect one on the levels of the half of the atoms that lie furthest from the defect. The atoms described are any hydroxyl's O, the nearest metal to any H on metal and, where electrons are trapped, the nearby metal or pair of metals whose spheres gain most s electrons in r²SCAN. Beside an H, those must also match the metals that hold the electrons in our DFT code. If that leaves no O or no metal, the most changed one is added, which is that within 4 Å whose 1s level the defect moves most, up or down. In, Ga and Zn count as bonded to O within 2.65, 2.35 and 2.5 Å, and to H within 2.45, 2.2 and 2.25, and H to O within 1.3.", "film's_making": "The film is modelled by 8 cubic, periodic and stoichiometric cells of 174 atoms, with no surface and no hydrogen of their own. A learned potential cooled each from a melt, at 10 K/ps from 1,900 to 700 K, at no pressure. r²SCAN relaxed the cells to zero pressure, though a cube keeps a shear stress of about 1 GPa, and aged them: it put a vacancy (neutral, and +2) or a proton at each O, or a hydride beside each metal atom, relaxed, undid that and relaxed again, and kept any form that was over 0.04 eV lower with no O–O or metal–metal bond. A wider search can still find lower ones. A sputtered or ALD film isn't made so, and its structure may differ.", "known_errors": "An initial-state shift can have the wrong sign beside a defect: in our first 450 or so defects, r²SCAN's hole added 0.4 to 1.0 eV at a hydroxyl, and took 0.3 to 1.0 eV from a metal with trapped electrons, 0.2 ± 0.1 from a hydride's metal and 0.1 ± 0.2 from an O beside a vacancy. Beside a charged defect that was alone, with no free carriers, the shifts would be roughly 0.2 eV higher for each positive charge and lower for each negative one, which can be 100% of them, and that isn't added. The few drawn atoms leave the zero of the shifts with a hole unsure by about 0.04 eV, or 8% of a shift of 0.5 eV. In five defects' cells, a cutoff of 600 eV or four k-points moved r²SCAN's shifts by at most 0.01 eV, or 2% of their mean size. Between gases, such shifts were within about 5% of those of PySCF with all electrons, though each metal had only two or three gases. No larger cell was tried, and no second code has repeated a film.", "lab_check": "Against hydroxyls' measured O 1s shifts in eight crystalline hydroxides and oxyhydroxides, r²SCAN's were 14% (0.16 eV) off on average, mostly too small, which passes our bar of 25%. LAK's and HSE06's were 12% off. In amorphous InGaZnO₄, ZnGa₂O₄ and ZnAl₂O₄, seven separations of O 1s from a metal's line, less the same in that metal's own oxide, were 92% (0.23 eV) off in r²SCAN, which misses that bar, though the sources themselves scatter by 0.1 to 0.3 eV. The shifts of metal–metal bonds in GaSe and InSe had the right sign and were 33% too small, but are too few for a test. No shift at a vacancy or a hydride was checked.", "series": "XPS shifts: single H atoms in oxygen vacancies in amorphous In–Ga–Zn oxide (In:Ga:Zn = 2:3:1)", "cell": {"name": "cell 1, site 82, from a later search", "atoms_with_no_defect": "In24 Ga36 Zn12 O102", "side_Å": 13.03, "film's_density_g/cm³": 5.81}, "charge": "−1", "hydrogen_is": "H on metal", "metals_about_the_vacant_site_in_the_perfect_film": "In2GaZn", "atoms_within_4_Å_of_the_defect_or_described_below,_by_their_numbers_in_this_cell,_xyz_in_Å": "the vacant site: -1.57 -0.06 1.89; H 173: 0.00 0.00 0.00; In 14: -3.07 -0.48 2.17; Ga 30: -0.73 0.23 3.33; Zn 63: 0.03 -1.50 1.04; In 23: -1.51 1.37 -0.24; O 108: -2.99 -0.03 0.07; O 101: 0.77 -0.22 2.34; O 136: -0.90 0.77 -2.22; In 10: 1.12 1.08 -2.09; O 83: -0.73 -2.63 -0.37; In 12: 2.42 0.47 1.25; O 89: -0.27 2.74 0.70; O 102: -2.79 -2.63 1.65; O 93: 1.88 -1.04 -2.03; O 96: -2.99 2.54 1.61; O 86: 2.48 1.56 -0.57; O 88: -0.64 1.99 3.90; O 123: -3.42 -0.14 4.50; O 90: -0.41 -0.92 4.85; O 157: 2.74 -1.58 1.02; In 9: 0.83 -2.81 -1.74; In 1: -1.33 3.39 2.49; O 167: -5.17 0.28 2.15; O 105: 0.47 -3.18 2.14; Ga 32: -2.43 -3.38 -0.12", "about_this_form": ["Its H is bonded as at charge +1, and metals nearby trap the two further electrons. Except in Ga-rich films with no In, such forms nearly always lie over their site's form at +1 in HSE06, even with the Fermi level at the conduction edge."], "atoms": [{"line": "O 1s of atom 136", "is": "the most changed O within 4 Å", "neighbours_(and_how_many_O_each_metal_has)": "Ga at 1.93 Å (5 O), In at 2.05 Å (5 O), In at 2.15 Å (5 O)", "from_the_defect_Å": 2.51, "in_the_perfect_film": "Ga at 1.87 Å (4 O), In at 2.07 Å (5 O), In at 2.20 Å (6 O)", "moved_from_there_Å": 0.58, "initial-state_shift_in_r²SCAN_eV": -0.68, "of_which_the_change_from_the_perfect_film_eV": -0.72, "shift_with_the_hole_eV": {"r²SCAN": -0.87, "LAK": -0.89, "HSE06": -0.88}}, {"line": "Zn 2p of atom 63", "is": "the nearest metal to an H on metal", "neighbours": "O at 1.96, 1.97 and 2.06 Å; H at 1.82 Å; nearest metal Ga at 2.97 Å", "from_the_defect_Å": 1.82, "in_the_perfect_film": "O at 1.94, 2.02, 2.02 and 2.05 Å; nearest metal Ga at 2.79 Å", "moved_from_there_Å": 0.46, "initial-state_shift_in_r²SCAN_eV": 0.65, "of_which_the_change_from_the_perfect_film_eV": 0.37, "shift_with_the_hole_eV": {"r²SCAN": 0.3, "LAK": 0.29, "HSE06": 0.27}}, {"line": "In 3d of atom 14", "is": "a metal with a share of the trapped electrons", "neighbours": "O at 2.15, 2.23, 2.23 and 2.38 Å; nearest metal Ga at 2.70 Å", "from_the_defect_Å": 1.59, "in_the_perfect_film": "O at 2.10, 2.11, 2.17, 2.18, 2.22 and 2.49 Å; nearest metal Ga at 2.99 Å", "moved_from_there_Å": 0.54, "s_electrons_gained_in_r²SCAN": 0.14, "initial-state_shift_in_r²SCAN_eV": 0.41, "of_which_the_change_from_the_perfect_film_eV": 0.25, "shift_with_the_hole_eV": {"r²SCAN": -0.08, "LAK": -0.07, "HSE06": -0.11}}, {"line": "Ga 2p of atom 30", "is": "a metal with a share of the trapped electrons", "neighbours": "O at 1.85, 1.85 and 1.94 Å; nearest metal In at 2.70 Å", "from_the_defect_Å": 1.68, "in_the_perfect_film": "O at 1.80, 1.84, 1.86 and 1.90 Å; nearest metal Zn at 2.79 Å", "moved_from_there_Å": 0.42, "s_electrons_gained_in_r²SCAN": 0.07, "initial-state_shift_in_r²SCAN_eV": -0.24, "of_which_the_change_from_the_perfect_film_eV": -0.07, "shift_with_the_hole_eV": {"r²SCAN": -0.84, "LAK": -0.91, "HSE06": -0.87}}], "other_atoms_within_4_Å": {"columns": "the atom (and its neighbours), its distance from the defect in Å, its initial-state shift in r²SCAN, and the change in that from the perfect film, in eV", "rows": ["In 23 (5 O and 1 H, was 6 O) 2.05 0.03 0.14", "O 108 (In2Ga) 2.31 -0.16 0.11", "O 101 (InGaZn) 2.38 -0.53 -0.07", "In 10 (5 O) 2.60 0.00 -0.07", "O 83 (InGaZn) 2.75 0.04 -0.12", "In 12 (5 O) 2.76 0.33 0.36", "O 89 (In3) 2.85 -0.76 -0.02", "O 102 (InGa2) 2.86 -0.20 -0.16", "O 93 (In2Ga) 2.96 -0.16 -0.10", "O 96 (In4) 2.98 -0.63 -0.21", "O 86 (In2Ga) 2.99 0.08 -0.02", "O 88 (InGaZn) 3.01 -0.26 -0.28", "O 123 (In3Zn) 3.20 -0.24 -0.03", "O 90 (InGa2) 3.29 0.28 -0.27", "O 157 (In3) 3.32 -0.06 0.33", "In 9 (4 O) 3.41 0.40 -0.11", "In 1 (6 O) 3.50 -0.52 -0.12", "O 167 (In2Ga) 3.63 0.09 0.03", "O 105 (In2Zn2) 3.74 0.17 -0.16", "Ga 32 (5 O) 3.99 0.07 -0.04"]}, "initial-state_shifts_in_r²SCAN_of_the_cell's_101_O": {"mean_change_from_the_perfect_film_of_the_15_within_4_Å_eV": -0.11, "greatest_eV": {"here": 1.19, "at_the_same_sites_in_the_perfect_film": 1.22}, "number_over_+0.8_eV": {"here": 2, "at_the_same_sites_in_the_perfect_film": 3}}, "rough_addition_to_the_shifts_beside_the_defect_if_it_were_alone,_with_no_background_or_free_carriers,_as_a_point_charge_in_the_film's_calculated_static_permittivity_eV": -0.2, "mean_seconds_for_one_hole_on_16_vCPUs,_with_the_last_two_starting_from_r²SCAN's_orbitals": {"the start in PBEsol": 306, "r²SCAN": 523, "LAK": 682, "HSE06": 3570}, "run_times": ["r²SCAN ground state, with core levels and field gradients, in VASP, 2 runs (174 atoms): 530 to 632 s each on 16 vCPUs (AMD EPYC, Intel Xeon).", "single points with a core hole in r²SCAN, then LAK, then HSE06, in VASP, 4 runs (174 atoms): 4,810 to 5,346 s each on 16 vCPUs (AMD EPYC).", "LAK ground state, with core levels and field gradients, in VASP (174 atoms): 915 s on 16 vCPUs (AMD EPYC).", "HSE06 ground state, with core levels and field gradients, in VASP (174 atoms): 2,946 s on 16 vCPUs (AMD EPYC)."]}